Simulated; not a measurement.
{"formula": "VMo2Al", "space_group": "Ama2", "property": "electric field gradients and quadrupole couplings", "method": {"name": "r²SCAN", "program": "dft", "known_error": "In our tests on 74 crystals, 83 quadrupole couplings of various elements lay typically 10% from the measured ones, and within 25% four times in five, though small ones can be far off."}, "notes": ["The gradients are for atoms at rest. Vzz is the tensor's principal value of largest size. A coupling is the size of eQVzz/h, for the isotope's tabulated quadrupole moment Q (Stone, IAEA, INDC(NDS)-0833, 2021). A site's number counts its element's sites in the structure's order."], "caution": "Some of these results are doubtful; see the notes after them.", "structure": {"cell": {"a": 4.933, "b": 6.876, "c": 6.897}, "sites": [["V", "4b", 0.25, 0.1266, 0], ["Mo", "4a", 0, 0, 0.3796], ["Mo", "4b", 0.25, 0.3757, 0.252], ["Al", "4b", 0.25, 0.2557, 0.6271]], "relaxed_in": "r²SCAN", "starting_structure": "a calculated one from the Open Quantum Materials Database"}, "values": {"sites": {"V": {"Vzz_1e21_V_per_m2": 2.43, "asymmetry": 0.27, "isotope": "51V", "quadrupole_coupling_size_MHz": 3.05, "highest_NQR_line_MHz": 0.65}, "Mo1": {"Vzz_1e21_V_per_m2": 11.8, "asymmetry": 0.06, "isotope": "95Mo", "quadrupole_coupling_size_MHz": 6.28, "highest_NQR_line_MHz": 1.88}, "Mo2": {"Vzz_1e21_V_per_m2": 15.1, "asymmetry": 0.08, "isotope": "95Mo", "quadrupole_coupling_size_MHz": 8.01, "highest_NQR_line_MHz": 2.4}, "Al": {"Vzz_1e21_V_per_m2": -0.25, "asymmetry": 0.86, "Vzz_axis": "at 74° to its shortest bond (to V)", "isotope": "27Al", "quadrupole_coupling_size_MHz": 0.892, "highest_NQR_line_MHz": 0.242}}}, "ground_state": {"method": "r²SCAN", "program": "dft", "energy_above_hull_meV_per_atom": 5, "magnetic_order": "none"}, "notes_on_the_results": {"notes": ["By Löwdin's projections, Al's p orbital along the axis of Vzz holds 0.84 electrons, and the two across it 0.84 each on average. These counts move charge from anions to cations, so they compare only between sites with like neighbours, and to about 0.03 electron. In our tests an imbalance of under 0.2 electron followed the gradient poorly.", "At V, Mo1 and Mo2, a coarser mesh of k-points may change the gradient by up to a quarter, or by 0.04 × 10²¹ V/m² where it is small.", "Where the asymmetry is near 1, Vzz's sign and axis say little."]}, "run_times": {"this_property": ["r²SCAN single point with electric field gradients, 2 runs (8 atoms): 16 s (1,568 k-points) and 31 s (3,380 k-points) on 16 vCPUs (AMD EPYC).", "r²SCAN single point (8 atoms, 700 k-points): 39 s on 4 vCPUs (AMD EPYC).", "Together these used 15 vCPU-minutes."]}}